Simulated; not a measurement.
{"formula": "Pt5Sn", "space_group": "R32", "property": "Bader charges", "method": {"name": "r²SCAN, with Bader's analysis of the density", "program": "our DFT code", "known_error": "In our tests on over 100 crystals, our DFT code's and VASP's mean charges of an element differed by 0.01 e in the median, and by about 0.3 e at most, in perchlorates, where our DFT code's match a calculation with all the electrons."}, "notes": ["Sites are numbered by element in the order of the structure's list, and are given only where an element's atoms differ by 0.05 e or more.", "A Bader charge is not an oxidation state: in a salt it's usually smaller, and in an alloy it also counts how the atoms share the space.", "Our own script averages the atoms' charges, and gives any maximum of the density on a bond between two like atoms of a non-metal or metalloid to those atoms.", "Electrons between the atoms, as in an electride, count as an atom's unless the density has a maximum there.", "The values leave out spin–orbit coupling."], "caution": "The crystal's structure or ground state is in some doubt; see the notes after the results.", "values": {"mean_charges_e": {"Pt": -0.25, "Sn": 1.24}, "charges_of_unlike_sites_e": {"Pt1": -0.32, "Pt2": -0.2}, "mean_basin_volumes_Å3": {"Pt": 16.5, "Sn": 13.4}}, "structure": {"cell": {"a": 4.839, "c": 14.212}, "sites": [["Pt", "6c", 0, 0, 0.1674], ["Pt", "9d", 0.6695, 0, 0], ["Sn", "3b", 0, 0, 0.5]], "relaxed_in": "r²SCAN", "starting_structure": "a calculated one from the Alexandria database"}, "ground_state": {"method": "r²SCAN", "program": "our DFT code", "energy_above_hull_meV_per_atom": 69, "magnetic_order": "none"}, "notes_on_the_results": {"notes": ["The remaining notes are on the crystal's structure and ground state.", "Another structure of this formula, one from Alexandria in space group Cmmm, lies 40 meV per atom below the crystal."]}, "run_times": {"this_property": ["Our DFT code, r²SCAN single point with Bader charges (6 atoms, 1,024 k-points): 36 s on 4 vCPUs (Intel Xeon)."]}}